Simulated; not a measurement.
{"formula": "KVNiAs2", "space_group": "I-4m2", "property": "refractive index and optical absorption", "method": {"name": "r²SCAN by independent particles, moved to HSE06's gap, without excitons, local fields, phonons or spin–orbit coupling", "program": "dft", "known_error": "We have no test on magnets, and in our tests on 54 other crystals with direct gaps over 1.2 eV, it missed the refractive index measured below the gap by 3% on average."}, "notes": ["HSE06 can open a false gap in a magnetic chalcogenide, pnictide or intermetallic compound of V, Cr, Fe, Co or Ni that is really a metal, or make a real gap far too wide: in one of our tests three times the measured one.", "The onsets share the error of HSE06's gap. In our tests on 44 magnetic insulators of 3d metals, HSE06 missed the measured gap, mostly an edge of absorption, by 0.7 eV on average, and was usually too wide.", "The remaining notes are on the crystal's structure and ground state.", "r²SCAN can choose the wrong magnetic order, or give one to a crystal that really has none."], "caution": "Some of these results are doubtful; see the notes after them.", "structure": {"cell": {"a": 3.877, "c": 13.96}, "sites": [["K", "2a", 0, 0, 0], ["V", "2c", 0, 0.5, 0.25], ["Ni", "2d", 0, 0.5, 0.75], ["As", "4e", 0, 0, 0.3501]], "relaxed_in": "r²SCAN", "starting_structure": "a guess, made by putting other elements into another crystal's structure, and relaxing or resizing it with learned potentials"}, "values": {"refractive_index_at_long_wavelengths": 4.27, "electronic_permittivity": 18.3, "refractive_index_at_589_nm": 2.85, "refractive_index_at_589_nm_by_polarisation": {"across c": 3.1, "along c": 2.58}, "birefringence_at_long_wavelengths": 1.405, "birefringence_at_589_nm": 0.549, "abbe_number": null, "onset_of_direct_absorption_at_1_per_μm_eV": 0.92, "onset_above_band_gap_eV": 0.07, "onset_of_direct_absorption_at_10_per_μm_eV": 1.02, "direct_absorption_at_589_nm_per_μm": 43, "efficiency_of_an_ideal_solar_cell_0.5_μm_thick_by_direct_absorption_percent": 26.7}, "ground_state": {"method": "r²SCAN", "program": "dft", "energy_above_hull_meV_per_atom": 0, "magnetic_order": "antiferromagnetic"}, "notes_on_the_results": {"notes": ["Every transition is moved up by 0.64 eV, which makes the least direct gap 0.87 eV, as in HSE06. The band gap in HSE06 is 0.85 eV, and without phonons nothing is absorbed between the two.", "The transition across r²SCAN's least direct gap is weak: its Kane energy 2|p|²/m is 0.04 eV, as a mean over polarisations (0.03 across c and 0.05 along c). No transition at that point up to 3.0 eV higher has a mean Kane energy of 1 eV.", "The polarisations' onsets lie close together: their spread, from where one reaches 1 per μm to where all do, is 0.06 eV.", "Up to 8 eV, the mean ε₂, smoothed by 0.1 eV, has peaks of 29 at 1.2 eV, 10 at 2.6 eV, 9.9 at 3.3 eV and 7.6 at 6.0 eV.", "Light of 589 nm lies above the direct gap, so the index there is the real part of a complex one, which we haven't tested and which can change fast with the wavelength. The mean index rises by 0.3465 from 656 to 486 nm, for an Abbe number of 5.3, which doesn't count, since the crystal absorbs at or near those wavelengths.", "Sunlight (AM1.5G) offers 52.4 mA/cm² above the band gap of 0.85 eV, of which a film 500 nm thick on a mirror, with no reflection at its front, absorbs 51.7. With only the radiative loss of a perfect absorber with that gap, a film's efficiency would be 26.7%. That is as uncertain as the absorption near the edge.", "The shift exceeds the gap that it corrects, so the strength of the absorption near the edge is uncertain. Where that absorption is strong, the index is uncertain too, even at long wavelengths. In a magnet one shift for all transitions is crude, and those within an ion's own shell, which colour many such crystals, are missing.", "The order of its spins splits polarisations that the given structure makes alike, so the spread of the onsets is unsure, and the birefringence may owe something to that order.", "The remaining notes are on the crystal's structure and ground state.", "Calculated moments can open a gap as narrow as this crystal's in one that is really a metal, as r²SCAN's do in TaSe₂, though a real gap may also be wider."]}, "run_times": {"this_property": ["HSE06 single point with band energies, 2 runs (10 atoms, 36 k-points, spin-polarised): 70 s (bands at 11 k-points) and 76 s (bands at 4 k-points) on 16 vCPUs (Intel Xeon).", "HSE06 single point (10 atoms, 36 k-points, spin-polarised): 56 s on 16 vCPUs (Intel Xeon).", "r²SCAN single point with independent-particle optics (10 atoms, 512 k-points, 256-point k-mesh for the optics, 131 bands, k·p interpolation between the k-points, spin-polarised): 97 s on 16 vCPUs (Intel Xeon).", "r²SCAN single point with independent-particle optics (10 atoms, 512 k-points, 1 k-point for the optics, 33 empty bands, spin-polarised): 96 s on 16 vCPUs (Intel Xeon).", "Together these used 1.8 vCPU-hours."]}}